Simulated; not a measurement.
{"formula": "BaMn2AsP", "space_group": "I4mm", "property": "refractive index and optical absorption", "method": {"name": "r²SCAN by independent particles, moved to HSE06's gap, without excitons, local fields, phonons or spin–orbit coupling", "program": "dft", "known_error": "We have no test on magnets, and in our tests on 54 other crystals with direct gaps over 1.2 eV, it missed the refractive index measured below the gap by 3% on average."}, "notes": ["In a magnet one shift for all transitions is crude, and those within an ion's own shell, which colour many such crystals, are missing.", "HSE06 can hold up moments and open a false gap in a compound that is really a metal, as many with one d electron or a mixed valence are.", "The onsets share the error of HSE06's gap. In our tests on 44 magnetic insulators of 3d metals, HSE06 missed the measured gap, mostly an edge of absorption, by 0.7 eV on average, and was usually too wide.", "Coordinates of k are in the reciprocal axes of the conventional cell.", "The remaining notes are on the crystal's structure and ground state.", "r²SCAN can choose the wrong magnetic order, or give one to a crystal that really has none."], "caution": "The crystal's structure or ground state is in some doubt; see the notes after the results.", "values": {"refractive_index_at_long_wavelengths": 3.31, "electronic_permittivity": 10.9, "refractive_index_at_589_nm": 3.75, "refractive_index_at_589_nm_by_polarisation": {"across c": 3.64, "along c": 3.98}, "birefringence_at_long_wavelengths": 0.11, "birefringence_at_589_nm": 0.342, "abbe_number": null, "onset_of_direct_absorption_at_1_per_μm_eV": 1.21, "onset_above_band_gap_eV": 0.17, "onset_of_direct_absorption_at_10_per_μm_eV": 1.91, "direct_absorption_at_589_nm_per_μm": 18, "efficiency_of_an_ideal_solar_cell_0.5_μm_thick_by_direct_absorption_percent": 27.0}, "structure": {"cell": {"a": 4.098, "c": 13.288}, "sites": [["Ba", "2a", 0, 0, 0], ["Mn", "4b", 0, 0.5, 0.2435], ["As", "2a", 0, 0, 0.3562], ["P", "2a", 0, 0, 0.6424]], "relaxed_in": "r²SCAN", "starting_structure": "a calculated one from the Open Quantum Materials Database"}, "ground_state": {"method": "r²SCAN", "program": "dft", "energy_above_hull_meV_per_atom": 3, "magnetic_order": "antiferromagnetic"}, "notes_on_the_results": {"notes": ["Every transition is moved up by 0.54 eV, which makes the least direct gap 1.19 eV, as in HSE06. The band gap in HSE06 is 1.04 eV, and without phonons nothing is absorbed between the two.", "The transition across r²SCAN's least direct gap, at a point near k = (0, 0, 0.66), is weak: its Kane energy 2|p|²/m is 0.64 eV, as a mean over polarisations (0.95 across c and 0.00 along c). No transition at that point up to 3.0 eV higher has a mean Kane energy of 1 eV.", "Some polarisation reaches 1 per μm at 1.19 eV, and at 1.34 eV all of them do, a spread of 0.14 eV. By axis, it is first reached at 1.19 eV across c and 1.34 eV along c.", "Up to 8 eV, the mean ε₂, smoothed by 0.1 eV, has peaks of 13 at 3.0 eV and 9.1 at 5.7 eV.", "Light of 589 nm lies above the direct gap, so the index there is the real part of a complex one, which we haven't tested and which can change fast with the wavelength. The mean index doesn't rise from 656 nm to 486, where it is 3.94 and 3.85, so it has no Abbe number.", "Sunlight (AM1.5G) offers 46.4 mA/cm² above the band gap of 1.04 eV, of which a film 500 nm thick on a mirror, with no reflection at its front, absorbs 39.6 by direct transitions. With only the radiative loss of a perfect absorber with that gap, a film's efficiency would be 27.0%.", "The remaining notes are on the crystal's structure and ground state.", "Without a U, the gap in r²SCAN of a compound with moments on an open d shell can be several times too narrow."]}, "run_times": {"this_property": ["HSE06 single point with band energies (5 atoms, 75 k-points, bands at 6 k-points, spin-polarised): 18 s on 16 vCPUs (AMD EPYC).", "r²SCAN single point with independent-particle optics (5 atoms, 400 k-points, 200-point k-mesh for the optics, 67 bands, k·p interpolation between the k-points, spin-polarised): 74 s on 4 vCPUs (AMD EPYC).", "r²SCAN single point with independent-particle optics (5 atoms, 400 k-points, 1 k-point for the optics, 23 empty bands, spin-polarised): 68 s on 4 vCPUs (AMD EPYC).", "Together these used 14 vCPU-minutes."]}}